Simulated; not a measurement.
{"formula": "RbCaBrCl2", "space_group": "P4/mmm", "property": "effective masses", "method": {"name": "r²SCAN+rVV10 without spin–orbit coupling or phonons, as the bare bands' conductivity masses, averaged over each edge's carriers at 300 K", "program": "The DFT code and BoltzTraP2 26.3.1", "known_error": "In our tests against HSE06 with spin–orbit coupling, r²SCAN's mean masses were 8% off for the electrons of 12 semiconductors and 13% off for the holes of nine, which were mostly too light."}, "notes": ["A carrier's mass is the harmonic mean over directions.", "The distance to the next band is the least at one k-point, among the states within 0.1 eV of the edge.", "Spin–orbit coupling splits a degenerate valence top, and can make the holes' density-of-states mass lighter.", "The remaining notes are on the crystal's structure and ground state.", "The gap of a halide in r²SCAN+rVV10 is typically 25 to 35% too narrow, by our tests."], "values": {"electron_mass_mₑ": 0.41, "electron_masses_by_direction_mₑ": {"in the ab plane": 0.41, "along c": 0.42}, "electron_density_of_states_mass_mₑ": 0.41, "effective_density_of_conduction_states_at_300_K_per_cm3": 6.5e+18, "conduction_bottom_at": "Γ", "distance_to_the_next_conduction_band_eV": 0.44, "hole_mass_mₑ": 2.0, "hole_masses_by_direction_mₑ": {"in the ab plane": 3.6, "along c": 1.1}, "hole_density_of_states_mass_mₑ": 5.1, "effective_density_of_valence_states_at_300_K_per_cm3": 2.9e+20, "valence_top_at": "A", "distance_to_the_next_valence_band_eV": 0.0}, "structure": {"cell": {"a": 5.322, "c": 5.66}, "sites": [["Rb", "1a", 0, 0, 0], ["Ca", "1d", 0.5, 0.5, 0.5], ["Br", "1c", 0.5, 0.5, 0], ["Cl", "2e", 0, 0.5, 0.5]], "relaxed_in": "r²SCAN+rVV10", "starting_structure": "a calculated one from the Alexandria database"}, "ground_state": {"method": "r²SCAN+rVV10", "program": "dft", "energy_above_hull_meV_per_atom": 29, "magnetic_order": "none"}, "notes_on_the_results": {"notes": ["Two bands meet at the valence top, to within 5 meV."]}, "run_times": {"this_property": ["r²SCAN+rVV10 single point with band energies, 2 runs (5 atoms, 54 k-points): 3 s (bands at 19 k-points) and 4 s (bands at 45 k-points) on 4 vCPUs (AMD EPYC).", "r²SCAN+rVV10 single point with band energies, 4 runs (5 atoms, 54 k-points): from 4 s (bands at 320 k-points) to 8 s (bands at 225 k-points) on 16 vCPUs, summing to 23 s.", "BoltzTraP2, band interpolation and Boltzmann transport (5 atoms, 4 bands, 497 irreducible k-points): 13 s on 4 vCPUs (Intel Xeon).", "Together these used 7.5 vCPU-minutes."]}}